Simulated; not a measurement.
{"formula": "NaCa3MgFeSi4O14", "space_group": "P1", "property": "Bader charges", "method": {"name": "r²SCAN+U (U = 2.5 eV on Fe), with Bader's analysis of the density", "program": "our DFT code", "known_error": "In our tests on over 100 crystals, our DFT code's and VASP's mean charges of an element differed by 0.01 e in the median, and by about 0.3 e at most, in perchlorates, where our DFT code's match a calculation with all the electrons."}, "notes": ["Sites are numbered by element in the order of the structure's list, and are given only where an element's atoms differ by 0.05 e or more.", "A Bader charge is not an oxidation state: in a salt it's usually smaller, and in an alloy it also counts how the atoms share the space.", "Our own script averages the atoms' charges, and gives any maximum of the density on a bond between two like atoms of a non-metal or metalloid to those atoms.", "The remaining notes are on the crystal's structure and ground state.", "In our tests on oxides, the gap in r²SCAN with a U missed measured ones by 0.5 eV on average, and was about as often too wide as too narrow.", "r²SCAN+U can choose the wrong magnetic order, or give one to a crystal that really has none."], "caution": "The crystal's structure or ground state is in some doubt; see the notes after the results.", "structure": {"cell": {"a": 5.038, "b": 7.773, "c": 7.861, "alpha": 89.63, "beta": 87.92, "gamma": 89.58}, "sites": [["Na", "1a", 0.0029, -0.0083, -0.0006], ["Ca", "1a", 0.0026, 0.3395, 0.3197], ["Ca", "1a", 0.9762, 0.8305, 0.4919], ["Ca", "1a", 1.0115, 0.5249, 0.8525], ["Mg", "1a", 0.4945, 0.6722, 0.1684], ["Fe", "1a", 0.5057, 0.1903, 0.6686], ["Si", "1a", 0.4236, 0.5406, 0.5206], ["Si", "1a", 0.4494, 0.8153, 0.803], ["Si", "1a", 0.5515, 0.0387, 0.3097], ["Si", "1a", 0.5678, 0.3221, 0.0306], ["O", "1a", 0.2362, 0.0476, 0.333], ["O", "1a", 0.2529, 0.3415, 0.0369], ["O", "1a", 0.264, 0.5894, 0.3518], ["O", "1a", 0.2747, 0.3674, 0.5987], ["O", "1a", 0.3012, 0.7459, 0.9749], ["O", "1a", 0.3219, 1.004, 0.7611], ["O", "1a", 0.3155, 0.6917, 0.6551], ["O", "1a", 0.6718, 0.1646, 0.1547], ["O", "1a", 0.7054, 0.2843, 0.8419], ["O", "1a", 0.6868, 0.8542, 0.2715], ["O", "1a", 0.707, 0.1114, 0.4774], ["O", "1a", 0.73, 0.4874, 0.0969], ["O", "1a", 0.7383, 0.5281, 0.5051], ["O", "1a", 0.7663, 0.801, 0.787]], "relaxed_in": "r²SCAN+U (U = 2.5 eV on Fe)", "starting_structure": "a calculated one from the Materials Project"}, "values": {"mean_charges_e": {"Na": 0.9, "Ca": 1.66, "Mg": 1.75, "Fe": 1.9, "Si": 3.3, "O": -1.62}, "charges_of_unlike_sites_e": {"O1": -1.64, "O2": -1.64, "O3": -1.66, "O4": -1.53, "O5": -1.67, "O6": -1.52, "O7": -1.7, "O8": -1.71, "O9": -1.53, "O10": -1.67, "O11": -1.53, "O12": -1.66, "O13": -1.64, "O14": -1.65}, "mean_basin_volumes_Å3": {"Na": 9.4, "Ca": 12.3, "Mg": 4.9, "Fe": 9.2, "Si": 2.8, "O": 16.8}}, "ground_state": {"method": "r²SCAN+U", "program": "our DFT code", "energy_above_hull_meV_per_atom": 31, "magnetic_order": "ferromagnetic", "kind_of_order_is_decided_in_this_method": false}, "notes_on_the_results": {"notes": ["The remaining notes are on the crystal's structure and ground state.", "The magnetic order is undecided, since the lowest states are too close to rank with confidence.", "The gap depends on the order: in r²SCAN+U and on the same k-points, another state, with opposed spins and no net moment, has a gap that is 0.07 eV wider."]}, "run_times": {"this_property": ["Our DFT code, r²SCAN+U single point with Bader charges (24 atoms, 128 k-points, spin-polarised): 43 s on 16 vCPUs (AMD EPYC)."]}}